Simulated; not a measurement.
{"formula": "AgCuPO4", "space_group": "Pbca", "property": "surface energy and band edges", "of": {"face": "(0 0 1)", "termination": "Ag, with O at 0.24 Å beneath it as cut"}, "method": {"name": "r²SCAN on a slab, with HSE06 for the band edges that are marked so", "program": "dft", "known_error": "Magnets with a gap are untested, and on ten faces of other crystals ionisation energies were on average 0.8 eV too low in r²SCAN and 0.4 eV off in HSE06, and up to 1.7 and 1.1 too low."}, "notes": ["The slab was started in the crystal's magnetic order, and no other was tried at the face.", "The moments are sizes, for each element's outermost atoms, however deep those lie. Each is within a sphere whose radius is about 0.4 of its atom's shortest bond, so a change in that bond at the face changes the value by that alone.", "The slab's atoms weren't shaken in DFT, so any distortion that orders the orbitals at the face may have been missed. In our tests with a U on six faces whose ions have a choice of orbitals, shaking lowered two surface energies, by 12 and 23%.", "The slab is bare and stoichiometric. A learned potential (PET-OMat) chose its cut and starting positions, from which r²SCAN relaxed it, with its middle held. A reconstruction may have been missed.", "The remaining notes are on the crystal's structure and ground state.", "r²SCAN binds monovalent Cu in oxides too weakly against divalent Cu and the metal, by about 0.1 eV for each Cu atom in our test against measurement. So it makes Cu₂O unstable against CuO and Cu, though the real one is stable.", "r²SCAN can choose the wrong magnetic order, or give one to a crystal that really has none."], "caution": "The crystal's structure or ground state is in some doubt; see the notes after the results.", "values": {"surface_energy_J_per_m2": 0.58, "ionisation_energy_eV": 6.11, "electron_affinity_eV": 4.88, "ionisation_energy_hse06_eV": 6.98, "electron_affinity_hse06_eV": 3.82, "gap_at_face_eV": 1.23, "tensile_surface_stress_averaged_over_directions_N_per_m": 0.7, "outer_atoms_move_out_from_slab_middle_A": {"Ag": -0.4}, "moment_within_spheres_of_topmost_atoms_μB": {"Cu": 0.68}, "their_moment_within_spheres_in_the_crystal_μB": {"Cu": 0.69}}, "structure": {"cell": {"a": 5.631, "b": 7.568, "c": 15.859}, "sites": [["Ag", "8c", 0.1356, 0.1744, 0.2166], ["Cu", "8c", 0.1139, 0.6815, 0.5234], ["P", "8c", 0.0964, 0.5196, 0.8893], ["O", "8c", 0.0431, 0.6563, 0.1126], ["O", "8c", 0.0518, 0.1639, 0.5639], ["O", "8c", 0.139, 0.5797, 0.7988], ["O", "8c", 0.1658, 0.5035, 0.4377]], "relaxed_in": "r²SCAN", "starting_structure": "a measured one from the Crystallography Open Database", "slab": {"atoms": 112, "thickness_A": 31.7, "surface_cell": {"a": 5.63, "b": 7.57, "gamma": 90.0}}}, "ground_state": {"method": "r²SCAN", "program": "dft", "energy_above_hull_meV_per_atom": 6, "magnetic_order": "antiferromagnetic"}, "notes_on_the_results": {"notes": ["The cut breaks 18.8 Ag–O (2.32 to 2.60 Å) bonds per nm², besides 9.4 Ag–O (2.89 Å) contacts, for the two new faces together.", "Another cut of this face gives 0.64 J/m².", "The remaining notes are on the crystal's structure and ground state.", "Without a U, the gap in r²SCAN of a compound with moments on an open d shell can be several times too narrow."]}, "run_times": {"this_property": ["The learned potential PET-OMat, first guess at the structure, which DFT may not use (56 atoms): 14 s on 4 vCPUs (AMD EPYC).", "The learned potential PET-OMat, screening and relaxations of candidate slabs, 5 runs: from 10 s (at most 96 atoms) to 35 min (at most 200 atoms, 12 faces) on 16 vCPUs, summing to 48 min.", "r²SCAN relaxation in a fixed cell, 8 runs (spin-polarised, cell with vacuum): from 50 s (56 atoms, 9 k-points, 7 steps) to 9.1 min (112 atoms, 12 k-points, 6 steps) on 16 vCPUs, summing to 36 min.", "r²SCAN relaxation in a fixed cell (280 atoms, 6 k-points, spin-polarised, cell with vacuum, 7 steps): 12 min on 32 vCPUs (Intel Xeon).", "r²SCAN single point, 16 runs (spin-polarised): from 19 s (56 atoms, 9 k-points, cell with vacuum) to 6.4 min (168 atoms, 8 k-points, cell with vacuum) on 16 vCPUs, summing to 41 min.", "r²SCAN single point (280 atoms, 8 k-points, spin-polarised, cell with vacuum): 13 min on 32 vCPUs (Intel Xeon).", "r²SCAN single point with band energies (280 atoms, 8 k-points, bands at 10 k-points, spin-polarised, cell with vacuum): 33 min on 32 vCPUs (Intel Xeon).", "r²SCAN single point with band energies, 4 runs (spin-polarised): from 59 s (56 atoms, 18 k-points, bands at 1 k-point) to 11 min (168 atoms, 10 k-points, bands at 18 k-points, cell with vacuum) on 16 vCPUs, summing to 22 min.", "HSE06 single point with band energies (56 atoms, 12 k-points, bands at 3 k-points, spin-polarised): 82 s on 32 vCPUs (AMD EPYC).", "HSE06 single point, out of memory (168 atoms, 3 k-points, spin-polarised, cell with vacuum): 64 s on 16 vCPUs (AMD EPYC).", "HSE06 single point, 3 runs (spin-polarised, cell with vacuum): from 2.9 min (56 atoms, 9 k-points) to 18 min (112 atoms, 6 k-points) on 16 vCPUs, summing to 28 min.", "Together these used 78 vCPU-hours.", "These runs were for 5 cuts of its faces together."]}}